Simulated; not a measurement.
{"formula": "Cu2MnInS4", "space_group": "I-42m", "property": "magnetic ground state among collinear orders", "method": {"name": "r²SCAN", "program": "dft", "known_error": "On metals of V to Ni other than oxides and halides in our tests, it told rightly whether a magnet has a net moment or is an antiferromagnet in 82 of 96, made strong magnets' net moments 14% too large on average, and gave moments to 13 of 22 that have no magnetic order. Its competing phases and elements may have used one too. Put on one zero, their energies agreed within 0.13 meV per atom in nine of ten, but about one magnetic run in fifty ended in another state."}, "notes": ["The moments are spins alone, and a site's is that within a sphere whose radius is about 0.4 of its atom's shortest bond.", "The polarisation is averaged over about 0.1 eV.", "Without a U, r²SCAN can turn an insulating sulfide or selenide with moments into a metal, as r²SCAN did GaV₄S₈ in our tests, though most such metals had no gap in HSE06 either.", "r²SCAN can give a metal moments that are too large, or that the real one lacks, and can choose the wrong order."], "caution": "Some of these results are doubtful; see the notes after them.", "values": {"magnetic_order": "ferromagnetic", "kind_of_order_is_decided_in_this_method": true, "net_moment_μB_per_formula_unit": 4.0, "magnetisation_T": 0.29, "site_moments_μB": {"Cu": -0.16, "Mn": 3.96, "S": -0.04}, "spin_polarisation_at_fermi_level_percent": 100, "whole_band_gap_of_the_insulating_spin_eV": 1.63, "list_of_orders": [{"order": "parallel spins", "energy_meV_per_magnetic_atom": 0}, {"order": "spins opposed in 1/4 of the Mn–Mn pairs at 5.47 Å and 1/4 at 6.62 Å", "energy_meV_per_magnetic_atom": 36}, {"order": "spins opposed in all of the Mn–Mn pairs at 5.47 Å and half at 6.62 Å", "energy_meV_per_magnetic_atom": 81}, {"order": "spins opposed in half of the Mn–Mn pairs at 5.47 Å and half at 6.62 Å", "energy_meV_per_magnetic_atom": 85}]}, "structure": {"cell": {"a": 5.453, "c": 10.813}, "sites": [["Cu", "4d", 0, 0.5, 0.25], ["Mn", "2a", 0, 0, 0], ["In", "2b", 0, 0, 0.5], ["S", "8i", 0.2402, 0.2402, 0.1353]], "relaxed_in": "r²SCAN", "starting_structure": "a calculated one from the Alexandria database"}, "ground_state": {"method": "r²SCAN", "program": "dft", "energy_above_hull_meV_per_atom": 7}, "notes_on_the_results": {"notes": ["By their coarse meshes of k-points, the list's energies can be several meV off.", "This is the lowest state found from seven collinear starts. The list's distances and energies, per Mn, are from rougher runs with fewer k-points, on the structure relaxed from parallel spins. With the two compared states relaxed and with the full k-points, the best other state of short period lies 78 meV per Mn higher. An order that turns over less often, as with two layers up and two down, lies closer to parallel spins, at +37 meV per Mn with the full k-points, but isn't counted as the best other state. The list leaves out further states, from +114 up.", "The Mn ions lie on a symmetry axis and, by a rough count from the net moment, may have their d level partly filled. Uniform strains that split it led to no clearly lower state, but no run started from a Jahn–Teller distortion that alternates from ion to ion. So r²SCAN could have missed a gap that needs such a distortion, or an order of the orbitals or charges.", "It is a half-metal, with its gap in the minority spin."]}}